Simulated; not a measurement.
{"formula": "AsS", "space_group": "P2_12_12_1", "property": "band gap under pressure", "method": {"name": "r²SCAN+rVV10, from cells of slightly less and more volume with the shape and atoms relaxed, at 0 K", "program": "dft", "known_error": "In our tests of r²SCAN on nine mostly stiff crystals without moments, the gap's dE/d ln V was on average 1.0 eV from the measured one and its dE/dP 7 meV per GPa, though a soft crystal's error per GPa can be many times that."}, "notes": ["Its molecules, chains or layers are only weakly bound to one another, so the modulus, and any slope per GPa, is rough.", "The remaining notes are on the crystal's structure and ground state.", "The gap in r²SCAN+rVV10 is typically 20 to 30% too narrow, by our tests."], "caution": "Some of these results are doubtful; see the notes after them.", "values": {"gap_slope_with_pressure_meV_per_GPa": -130, "gap_slope_with_log_volume_eV": 1.13, "least_direct_gap_slope_with_log_volume_eV": 0.75, "hydrostatic_bulk_modulus_GPa": 8.7}, "measured": ["Measured on AsS (P21/c): bulk modulus 8.1 GPa (energy-dispersive X-ray diffraction).", "Measured on AsS (P21/c): bulk modulus 10.5 GPa (single crystal, hydrostatic single-crystal X-ray diffraction to 5.4 GPa)."], "structure": {"cell": {"a": 5.505, "b": 8.375, "c": 9.6}, "sites": [["As", "4a", 0.152, 0.1911, 0.2017], ["As", "4a", 0.25, 0.7939, 0.2291], ["S", "4a", 0.2269, 0.0102, 0.3728], ["S", "4a", 0.2045, 0.6028, 0.3892]], "relaxed_in": "r²SCAN+rVV10", "starting_structure": "a calculated one from the Alexandria database"}, "ground_state": {"method": "r²SCAN+rVV10", "program": "dft", "energy_above_hull_meV_per_atom": 122, "band_gap_eV": 1.85, "magnetic_order": "none"}, "notes_on_the_results": {"notes": ["With 2% less and more volume (steps of 0.02 in ln V), and the shape and atoms relaxed, the pressure changes by +0.18 and −0.16 GPa, which is a bulk modulus of 8.7 GPa. Each 1% of volume changes a by 0.13%, b by 0.30% and c by 0.57%.", "The r²SCAN+rVV10 gap changes by −22 meV when squeezed and by +24 meV when stretched, so dE/d ln V is 1.13 eV and dE/dP is −130.3 meV per GPa.", "The least direct gap changes by −13 meV when squeezed and by +17 meV when stretched, so its dE/d ln V is 0.75 eV and its dE/dP is −86.3 meV per GPa.", "A slope of under 1 eV in the volume is within the method's error, so even its sign is unsure.", "The remaining notes are on the crystal's structure and ground state.", "The crystal's relaxation moved far from the starting structure.", "The crystal lies 122 meV per atom above another structure of this formula, a measured one (COD 4102905) in space group P2_1/c, made of separate As₄S₄ molecules."]}, "run_times": {"this_property": ["r²SCAN+rVV10 relaxation in a fixed cell, 8 runs (16 atoms, 90 k-points): from 25 s (3 steps) to 72 s (8 steps) on 16 vCPUs (Intel Xeon), summing to 5.3 min.", "r²SCAN+rVV10 single point with band energies, 3 runs (16 atoms, 24 k-points, bands at 56 k-points): 20 to 24 s each on 16 vCPUs (Intel Xeon), summing to 68 s.", "Together these used 1.7 vCPU-hours."]}}